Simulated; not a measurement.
{"formula": "Na4Be2SnSi6O18·2H2O", "space_group": "C2/c", "property": "surface energy and band edges", "of": {"face": "(1 1 -1)", "termination": "H (out of NaO2H), with H (out of O2H) at 0.22 Å, Na at 0.80 Å, 2 O (out of O2H) at 0.98 Å, NaO2 (out of NaO2H) at 1.14 Å and NaOH2 at 1.38 Å beneath it as cut"}, "method": {"name": "r²SCAN on a slab", "program": "dft"}, "notes": ["The cut isn't flat, but goes round some atoms.", "The slab is bare and stoichiometric. A learned potential (PET-OMat) chose its cut and starting positions, from which r²SCAN relaxed it, with its middle held.", "The values leave out spin–orbit coupling.", "The remaining notes are on the crystal's structure and ground state.", "The gap in r²SCAN is typically 20 to 30% too narrow, by our tests."], "caution": "Some of these results are doubtful; see the notes after them.", "structure": {"cell": {"a": 20.633, "b": 7.417, "c": 12.001, "beta": 117.33}, "sites": [["Na", "8f", 0.0535, 0.2328, 0.2002], ["Na", "8f", 0.243, 0.0592, 0.268], ["Be", "4e", 0, 0.5787, 0.25], ["Be", "4e", 0, 0.8936, 0.25], ["Sn", "4c", 0.25, 0.25, 0], ["H", "8f", 0.1847, 0.1389, 0.4168], ["H", "8f", 0.1881, 0.3447, 0.4015], ["Si", "8f", 0.1021, 0.0574, 0.9994], ["Si", "8f", 0.1041, 0.4645, 0.9939], ["Si", "8f", 0.1173, 0.24, 0.6968], ["O", "8f", 0.0398, 0.454, 0.3693], ["O", "8f", 0.0435, 0.0194, 0.3675], ["O", "8f", 0.0552, 0.2633, 0.7408], ["O", "8f", 0.0837, 0.2637, 0.0271], ["O", "8f", 0.1008, 0.0548, 0.6157], ["O", "8f", 0.1196, 0.4149, 0.6177], ["O", "8f", 0.1816, 0.231, 0.3559], ["O", "8f", 0.1819, 0.4553, 0.9909], ["O", "8f", 0.1858, 0.0528, 0.0203], ["O", "8f", 0.2, 0.2193, 0.8083]], "relaxed_in": "r²SCAN", "starting_structure": "a calculated one from the Materials Project", "slab": {"atoms": 222, "thickness_A": 18.9, "surface_cell": {"a": 10.96, "b": 12.27, "gamma": 74.5}}}, "values": {"surface_energy_J_per_m2": null, "ionisation_energy_eV": null, "electron_affinity_eV": null}, "ground_state": {"method": "r²SCAN", "program": "dft", "energy_above_hull_meV_per_atom": 0, "magnetic_order": "none"}, "notes_on_the_results": {"notes": ["More than 3.5 Å below the face, neighbouring atoms move 0.6 Å against each other as the slab relaxes, so it may no longer be a piece of this crystal. So its figures are unreliable, and none is given as a value.", "The cut breaks 12.3 Na–O (2.37 to 2.78 Å) and 3.1 Si–O (1.63 to 1.64 Å) bonds per nm², besides 3.1 H···O (1.87 to 1.88 Å) hydrogen bonds, for the two new faces together."], "on_the_method": {"known_error": "None applies, since it gives no value."}}, "run_times": {"this_property": ["The learned potential PET-OMat, first guess at the structure, which DFT may not use (74 atoms): 22 s on 4 vCPUs (AMD EPYC).", "The learned potential PET-OMat, screening and relaxations of candidate slabs, 4 runs: from 9 s (at most 128 atoms) to 16 min (at most 200 atoms, 8 faces) on 16 vCPUs, summing to 28 min.", "r²SCAN relaxation in a fixed cell, 6 runs (cell with vacuum): from 59 s (148 atoms, 4 k-points, 9 steps) to 7.4 min (222 atoms, 4 k-points, 15 steps) on 16 vCPUs, summing to 16 min.", "r²SCAN single point, 9 runs: from 18 s (74 atoms, 18 k-points) to 2.4 min (222 atoms, 4 k-points, cell with vacuum) on 16 vCPUs, summing to 8.4 min.", "r²SCAN single point with band energies, 5 runs: from 6 s (74 atoms, 9 k-points, bands at 1 k-point) to 6.2 min (222 atoms, 4 k-points, bands at 14 k-points, cell with vacuum) on 16 vCPUs, summing to 17 min.", "HSE06 single point (74 atoms, 9 k-points): 36 s on 32 vCPUs (Intel Xeon).", "HSE06 single point (148 atoms, 2 k-points, cell with vacuum): 4.5 min on 16 vCPUs (Intel Xeon).", "Together these used 20 vCPU-hours.", "These runs were for 3 cuts of its faces together."]}}